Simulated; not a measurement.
{"formula": "NiRhP6", "space_group": "C2/m", "property": "magnetic ground state among collinear orders", "method": {"name": "r²SCAN", "program": "dft", "known_error": "On metals of V to Ni other than oxides and halides in our tests, it told rightly whether a magnet has a net moment or is an antiferromagnet in 82 of 96, made strong magnets' net moments 14% too large on average, and gave moments to 13 of 22 that have no magnetic order. Its competing phases and elements may have used any of our builds. Put on one zero, their energies agreed within 0.13 meV per atom in nine of ten, but about one magnetic run in fifty ended in another state."}, "notes": ["The moments are spins alone, and a site's is that within a sphere whose radius is about 0.4 of its atom's shortest bond.", "Moments that are too large can reverse the polarisation's sign, as they do in iron.", "This is the lowest state found from seven collinear starts.", "In our tests r²SCAN made most magnetic metals' net moments too large, a few by over half. A weak moment can be several times too large, and even a large one may not be real."], "caution": "Some of these results are doubtful; see the notes after them.", "structure": {"cell": {"a": 11.185, "b": 7.921, "c": 7.924, "beta": 134.86}, "sites": [["Ni", "4e", 0.25, 0.25, 0], ["Rh", "4f", 0.25, 0.25, 0.5], ["P", "4i", 0.1421, 0, 0.2793], ["P", "4i", 0.1463, 0, 0.002], ["P", "8j", 0.0033, 0.3597, 0.8589], ["P", "8j", 0.1407, 0.1446, 0.6454]], "relaxed_in": "r²SCAN", "starting_structure": "a calculated one from the Alexandria database"}, "values": {"magnetic_order": "ferromagnetic", "kind_of_order_is_decided_in_this_method": false, "net_moment_μB_per_formula_unit": 0.24, "magnetisation_T": 0.022, "site_moments_μB": {"Ni": 0.13}, "spin_polarisation_at_fermi_level_percent": -5}, "ground_state": {"method": "r²SCAN", "program": "dft", "energy_above_hull_meV_per_atom": 27}, "notes_on_the_results": {"notes": ["Its moments are too faint for the states to be ranked, so the kind of order isn't decided.", "The polarisation is averaged over about 0.1 eV, and is negative since it favours the minority spin.", "DFT often gives a metal weak moments that the real one lacks, so this one's may not be real."]}}